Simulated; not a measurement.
{"formula": "EuRu4Sb12", "space_group": "Im-3", "property": "relaxed structure and ground state", "method": {"name": "LDA", "program": "dft", "in_general": "The crystal is relaxed with density functional theory in a plane-wave PAW code, using LDA, the local density approximation, with spin. DFT starts from a learned potential's guess (PET-MAD or PET-OMat) where that lies near the starting structure, and from the starting structure too where the guess goes far. A few collinear magnetic orders are tried wherever a moment survives, and the relaxation keeps the starting symmetry unless such an order lowers it. All this is at 0 K, for perfectly ordered crystals, without zero-point energy, spin–orbit coupling, a Hubbard U or long-range dispersion forces.", "caveats": ["Its PAW files were made for PBE, and in tests two programs' LDA formation energies typically differed by 0.01 eV per atom, and by 0.02 in oxides."]}, "notes": ["Eu's 4f electrons are in the valence. Functionals often place such levels poorly, and we haven't tested LDA on them."], "caution": "Some of these results are doubtful; see the notes after them.", "values": {"volume_Å3_per_atom": 22.95, "density_g_per_cm3": 8.58, "formation_energy_eV_per_atom": -0.336, "band_gap_eV": 0.0, "magnetic_order": "ferromagnetic", "net_spin_moment_μB_per_formula_unit": 6.45, "largest_atomic_spin_moment_μB": 6.77}, "structure": {"cell": {"a": 9.207}, "sites": [["Eu", "2a", 0, 0, 0], ["Ru", "8c", 0.25, 0.25, 0.25], ["Sb", "24g", 0, 0.1583, 0.341]], "relaxed_in": "LDA", "starting_structure": "a calculated one from the Materials Project", "before_relaxation": {"space_group": "Im-3", "cell": {"a": 9.341}, "sites": [["Eu", "2a", 0, 0, 0], ["Ru", "8c", 0.25, 0.25, 0.25], ["Sb", "24g", 0, 0.1584, 0.3419]]}}, "notes_on_the_results": {"notes": ["Relaxed EuRu₄Sb₁₂: space group Im-3, 17 atoms in the primitive cell, 22.95 Å³ per atom, 8.58 g/cm³", "Neighbours: Eu has 12 Sb at 3.46 Å [distorted icosahedron]. Ru has 6 Sb at 2.59 Å [octahedron, angles 84 to 96°]. Sb has 2 Ru at 2.59 Å (125° apart), 2 Sb at 2.91 and 2.93 Å and 1 Eu at 3.46 Å. The shortest Eu–Ru distance is 3.99 Å.", "Formation energy: −0.336 eV per atom, from bcc Eu (space group Im-3m, antiferromagnetic in LDA), hcp Ru (space group P6_3/mmc) and rhombohedral Sb (space group R-3m).", "Magnetism: undecided, since the lowest states are too close to rank with confidence. One has opposed spins and no net moment, and the results here are for another, which is ferromagnetic, with a net moment of 6.45 μB per formula unit (μ₀M = 0.193 T). The moments within atomic spheres, whose radii are about 0.4 of each atom's shortest bond and so grow with it, are Eu 6.77, Ru −0.04 μB.", "This is the lowest state found from three collinear starts. On the structure relaxed from parallel spins, rougher runs with fewer k-points give the states these energies in meV per Eu, by the share of Eu–Eu pairs that are opposed: parallel, 0; all at 7.97 Å, +1.3; half at 7.97 Å, +3.7. With the full k-points, and relaxed only where that promised a gain, the best other state lies 0.3 meV per Eu higher.", "Band gap (LDA): none, so it is a metal. The density of states at the Fermi level, averaged over about 0.1 eV, is 0.63 per eV per atom. Its spin polarisation is 23%, in favour of the majority spin."]}, "run_times": {"this_calculation": ["LDA single point, 4 runs (17 atoms, spin-polarised): from 13 s (3×3×3 k-mesh) to 56 s (128 k-points, light settings) on 4 vCPUs (Intel Xeon), summing to 2.3 min.", "LDA single point, 4 runs (spin-polarised): from 9 s (17 atoms, 256 k-points) to 31 s (34 atoms, 64 k-points, light settings) on 16 vCPUs (AMD EPYC), summing to 75 s.", "LDA relaxation (17 atoms, 5×5×5 k-mesh, spin-polarised, 3 steps): 8 s on 16 vCPUs (AMD EPYC).", "LDA single point with band energies (17 atoms, 256 k-points, bands at 43 k-points, spin-polarised): 23 s on 16 vCPUs (Intel Xeon).", "Together these used 37 vCPU-minutes."]}}